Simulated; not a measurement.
{"formula": "Pt8In2As", "space_group": "P4/mmm", "property": "core-level shift in X-ray photoemission", "of": {"line": "As 3d", "reference": "arsenic, in space group 166"}, "method": {"name": "r²SCAN without spin–orbit coupling, with a core electron lifted to the Fermi level on one atom in a supercell of 44 atoms, and the valence electrons relaxed (ΔSCF). Our own script subtracts the reference crystal's result", "program": "VASP 6.6.1", "known_error": "In our tests on 43 lines of metals it missed the measured shifts by 0.3 eV on average, and Pd's and Pt's in intermetallics were about 0.6 too high."}, "notes": ["A positive shift is a higher binding energy than the reference's. The initial-state part is from the level's depth in the ground state, and the screening part is positive where the hole is screened less well than in the reference. Satellites, vibrations and surfaces are left out.", "The level's depth is from the crystal's own cell, and the screening part from two runs of the supercell with the same settings, with the hole and without. There the hole's atom is a species of its own, and the others may have softer PAW files.", "The reference was calculated at its measured structure."], "caution": "Some of these results are doubtful; see the notes after them.", "values": {"binding_energy_from_the_fermi_level_eV": 41.75, "binding_energy_shift_eV": 0.05, "initial_state_part_eV": 0.21, "screening_part_eV": -0.16, "counted_from": "the Fermi level", "reference_counted_from": "the Fermi level"}, "structure": {"cell": {"a": 4.008, "c": 11.182}, "sites": [["Pt", "2e", 0, 0.5, 0.5], ["Pt", "2g", 0, 0, 0.3206], ["Pt", "4i", 0, 0.5, 0.1373], ["In", "2h", 0.5, 0.5, 0.3194], ["As", "1a", 0, 0, 0]], "relaxed_in": "r²SCAN", "starting_structure": "a calculated one from the Materials Project"}, "ground_state": {"method": "r²SCAN", "program": "our DFT code", "energy_above_hull_meV_per_atom": 0, "magnetic_order": "none"}, "notes_on_the_results": {"notes": ["In the supercell of the reference, arsenic, the hole raises the Fermi level by 0.2 eV, so these energies may all be too low by up to that much."]}, "run_times": {"this_property": ["VASP, r²SCAN ground state with its core levels, 2 runs: 33 s (2 atoms, 5,488 k-points) and 5.1 min (11 atoms, 486 k-points) on 16 vCPUs (AMD EPYC).", "VASP, r²SCAN ΔSCF core-level binding energy from a ground state and a core-hole run, 2 runs: 2.6 min (32 atoms, 28 k-points) and 6.1 min (44 atoms, 36 k-points) on 16 vCPUs.", "Together these used 3.8 vCPU-hours.", "Its runs, timed or not, include those on its reference."]}}